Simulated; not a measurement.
{"formula": "MgZn2MnS4", "space_group": "I-42m", "property": "band gap and magnetic moments under pressure", "method": {"name": "r²SCAN, from cells of slightly less and more volume with the shape and atoms relaxed, at 0 K", "program": "dft", "known_error": "In our tests of r²SCAN on nine mostly stiff crystals without moments, the gap's dE/d ln V was on average 1.0 eV from the measured one and its dE/dP 7 meV per GPa, though a soft crystal's error per GPa can be many times that, and those tests say nothing of a magnet's slopes."}, "notes": ["The remaining notes are on the crystal's structure and ground state.", "r²SCAN can choose the wrong magnetic order, or give one to a crystal that really has none."], "caution": "The crystal's structure or ground state is in some doubt; see the notes after the results.", "values": {"gap_slope_with_pressure_meV_per_GPa": 29.5, "gap_slope_with_log_volume_eV": -2.04, "least_direct_gap_slope_with_log_volume_eV": -2.04, "log_moment_slope_with_log_volume": 0.04, "hydrostatic_bulk_modulus_GPa": 69.0}, "structure": {"cell": {"a": 5.488, "c": 11.092}, "sites": [["Mg", "2a", 0, 0, 0], ["Zn", "4d", 0, 0.5, 0.25], ["Mn", "2b", 0, 0, 0.5], ["S", "8i", 0.2477, 0.2477, 0.3694]], "relaxed_in": "r²SCAN", "starting_structure": "a calculated one from the Alexandria database"}, "ground_state": {"method": "r²SCAN", "program": "dft", "energy_above_hull_meV_per_atom": 30, "band_gap_eV": 2.54, "magnetic_order": "antiferromagnetic"}, "notes_on_the_results": {"notes": ["With 2% less and more volume (steps of 0.02 in ln V), and the shape and atoms relaxed, in the same magnetic order, the pressure changes by +1.44 and −1.32 GPa, which is a bulk modulus of 69.0 GPa. Each 1% of volume changes a by 0.35% and c by 0.30%.", "The r²SCAN gap changes by +38 meV when squeezed and by −44 meV when stretched, so dE/d ln V is −2.04 eV and dE/dP is 29.5 meV per GPa.", "The gap stays direct, so the least direct gap has nearly the same slope.", "The integral of the spin density's size, which is 0.62 μB per atom, changes by −0.08% when squeezed and by +0.08% when stretched, so d ln m/d ln V is 0.04.", "The remaining notes are on the crystal's structure and ground state.", "Without a U, the gap in r²SCAN of a compound with moments on an open d shell can be several times too narrow."]}, "run_times": {"this_property": ["r²SCAN relaxation in a fixed cell, 7 runs (16 atoms, 120 k-points, spin-polarised): from 14 s (2 steps) to 44 s (1 step) on 16 vCPUs, summing to 2.6 min.", "r²SCAN single point with band energies, 3 runs (16 atoms, 120 k-points, spin-polarised): from 16 s to 57 s (both of those: bands at 40 k-points) on 16 vCPUs, summing to 98 s.", "Together these used 67 vCPU-minutes."]}}